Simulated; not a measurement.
{"formula": "MgHf2In5", "space_group": "Pbam", "property": "plasma frequency and Fermi velocity", "method": {"name": "r²SCAN", "program": "The DFT code and BoltzTraP2 26.3.1", "known_error": "In our tests on 28 metals, its plasma frequencies missed the measured ones by 13% in the median and were mostly too high, most of all in the magnets Fe and FeSn, at 1.7 and 2.6 times the measured."}, "notes": ["BoltzTraP2 interpolated the bands from 5040 irreducible k-points. The sums over the Fermi surface are at 300 K, without spin–orbit coupling. The plasma frequency is Drude's, unscreened. All electrons are taken to have one mean free path λ, which isn't calculated. Correlations that make electrons heavier are left out."], "values": {"plasma_frequency_eV": 4.67, "rms_fermi_velocity_1e5_m_per_s": 7.02, "resistivity_times_mean_free_path_1e-16_ohm_m2": 17.4, "lowest_plasma_frequency_eV": 4.28, "highest_plasma_frequency_eV": 5.01, "resistivity_times_mean_free_path_along_best_axis_1e-16_ohm_m2": 16.5, "resistivity_times_mean_free_path_along_worst_axis_1e-16_ohm_m2": 19.3}, "structure": {"cell": {"a": 6.228, "b": 12.495, "c": 4.443}, "sites": [["Mg", "2a", 0, 0, 0], ["Hf", "4h", 0.2314, 0.3689, 0.5], ["In", "2c", 0, 0.5, 0], ["In", "4g", 0.0127, 0.7549, 0], ["In", "4h", 0.2323, 0.1173, 0.5]], "relaxed_in": "r²SCAN", "starting_structure": "a calculated one from the Alexandria database"}, "ground_state": {"method": "r²SCAN", "program": "dft", "energy_above_hull_meV_per_atom": 49, "magnetic_order": "none"}, "notes_on_the_results": {"notes": ["The plasma frequency is 5.01 eV along a, 4.69 along c and 4.28 along b, with a root mean square of 4.67. On their own k-mesh, these sums have 0.37 states per eV and atom at the Fermi level.", "The resistivity times λ is 16.5 × 10⁻¹⁶ Ω m² along a, 16.7 along c and 19.3 along b, with a harmonic mean of 17.4."]}, "run_times": {"this_property": ["r²SCAN single point with band energies, 15 runs (16 atoms, 140 k-points): from 24 s (bands at 50 k-points) to 2.7 min (bands at 1,260 k-points) on 16 vCPUs, summing to 19 min.", "BoltzTraP2, band interpolation and Boltzmann transport, 5 runs (16 atoms, 10 bands): from 5 s (50 irreducible k-points) to 24 s (1,881 irreducible k-points) on 4 vCPUs (AMD EPYC), summing to 52 s.", "BoltzTraP2, band interpolation and Boltzmann transport (16 atoms, 10 bands, 5,040 irreducible k-points): 2.0 min on 32 vCPUs (AMD EPYC).", "Together these used 6.2 vCPU-hours."]}}